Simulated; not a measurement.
{"series": "Monolayers with F on the site of an anion beside a vacancy on the site of an anion across the layer", "what_changes": "the host", "about": "These values are gathered from the members' own records, and the series may have further members that aren't given here. A pair of members is compared in the methods that have both. The methods disagree on it if two put it in opposite orders, each by more than any stated margin, and it's otherwise too close to tell if one is within that margin. Signs are counted likewise. A percentage is null where the mean size is within the margin. Agreement between methods doesn't show that they're right.", "quantities": [{"quantity": "the neutral defect's formation energy, with every element from its own phase, in eV", "methods_and_checks": ["Plane-wave DFT, of single defects or pairs in free-standing monolayers, in cells of 72 to 252 sites at Γ, with no spin–orbit coupling. Each charge's lowest shape and spin was searched for, and charged cells are corrected to a lone defect. HSE06, r²SCAN+rVV10 and rev-vdW-DF2 are relaxed on their own lattices. The screened hybrid, whose exact exchange follows the sheet's screening, is a single point on HSE06's structure. X_Y is X on a site of Y, v a vacancy, ad an adatom and i an interstitial. The levels missed their lab check, by about 15% of the gap against 12 that were measured on substrates, and ordered those no better than chance. HSE06's type of doping was right in 24 of 26 cases. No formation energy was checked against a measurement."], "members": [{"member": "F_S–v_S(across) in MoS₂", "HSE06": 2.26, "r²SCAN+rVV10": 2.0, "rev-vdW-DF2": 2.13}, {"member": "F_S–v_S(across) in WS₂", "note": "At the charge 0 the same atoms were 0.2 eV lower as another defect, in HSE06, which isn't counted.", "HSE06": 2.97, "r²SCAN+rVV10": 2.62, "rev-vdW-DF2": 2.67}, {"member": "F_Se–v_Se(across) in WSe₂", "HSE06": 2.48, "r²SCAN+rVV10": 2.02, "rev-vdW-DF2": 1.94}, {"member": "F_Se–v_Se(across) in MoSe₂", "HSE06": 1.94, "r²SCAN+rVV10": 1.57, "rev-vdW-DF2": 1.58}, {"member": "F_Te–v_Te(across) in MoTe₂", "HSE06": 1.12, "r²SCAN+rVV10": 0.69, "rev-vdW-DF2": 0.73}, {"member": "F_S–v_S(across) in HfS₂", "note": "A carrier spreads over the cell, so this value depends on the cell's size. In r²SCAN+rVV10 it moves by +0.31 eV from Γ to the zone's boundary.", "HSE06": 2.35, "r²SCAN+rVV10": 1.95, "rev-vdW-DF2": 1.22}, {"member": "F_Se–v_Se(across) in PtSe₂", "note": "The defect overlaps its images, so this value depends on the cell's size. In r²SCAN+rVV10 it moves by +0.23 eV from Γ to the zone's boundary.", "HSE06": 1.65, "r²SCAN+rVV10": 1.35, "rev-vdW-DF2": 1.18}, {"member": "F_S–v_S(across) in SnS₂", "HSE06": -0.7, "r²SCAN+rVV10": -0.72, "rev-vdW-DF2": -1.19}], "agreement": {"margin": 0.1, "all methods": {"on_each_member's_sign": {"agree": 8, "disagree": 0}, "on_each_pair's_order": {"agree": 23, "disagree": 2, "too_close_to_tell": 3}}, "r²SCAN+rVV10 against HSE06": {"on_each_member's_sign": {"agree": 8, "disagree": 0}, "on_each_pair's_order": {"agree": 25, "disagree": 0, "too_close_to_tell": 3}, "mean_difference": -0.324, "mean_absolute_difference_as_percent_of_the_mean_size": 16.7, "mean_absolute_difference_in_changes_between_members_as_percent_of_their_mean_size": 12.2}, "rev-vdW-DF2 against HSE06": {"on_each_member's_sign": {"agree": 8, "disagree": 0}, "on_each_pair's_order": {"agree": 24, "disagree": 2, "too_close_to_tell": 2}, "mean_difference": -0.476, "mean_absolute_difference_as_percent_of_the_mean_size": 24.6, "mean_absolute_difference_in_changes_between_members_as_percent_of_their_mean_size": 24.8}}}, {"quantity": "the (+1/0) level, in eV above the middle of each method's own gap", "methods_and_checks": ["Plane-wave DFT, of single defects or pairs in free-standing monolayers, in cells of 72 to 252 sites at Γ, with no spin–orbit coupling. Each charge's lowest shape and spin was searched for, and charged cells are corrected to a lone defect. HSE06, r²SCAN+rVV10 and rev-vdW-DF2 are relaxed on their own lattices. The screened hybrid, whose exact exchange follows the sheet's screening, is a single point on HSE06's structure. X_Y is X on a site of Y, v a vacancy, ad an adatom and i an interstitial. The levels missed their lab check, by about 15% of the gap against 12 that were measured on substrates, and ordered those no better than chance. HSE06's type of doping was right in 24 of 26 cases. No formation energy was checked against a measurement."], "members": [{"member": "F_S–v_S(across) in MoS₂", "note": "HSE06's gap is 2.22 eV.", "HSE06": -0.33, "screened hybrid": -0.28, "r²SCAN+rVV10": -0.28, "rev-vdW-DF2": -0.21}, {"member": "F_S–v_S(across) in WS₂", "note": "HSE06's gap is 2.36 eV. At the charge 0 the same atoms were 0.2 eV lower as another defect, in HSE06, which isn't counted.", "HSE06": -0.25, "screened hybrid": -0.23, "r²SCAN+rVV10": -0.22, "rev-vdW-DF2": -0.21}, {"member": "F_Se–v_Se(across) in WSe₂", "note": "HSE06's gap is 2.08 eV.", "HSE06": -0.29, "screened hybrid": -0.27, "r²SCAN+rVV10": -0.25, "rev-vdW-DF2": -0.23}, {"member": "F_Se–v_Se(across) in MoSe₂", "note": "HSE06's gap is 1.98 eV.", "HSE06": -0.38, "screened hybrid": -0.32, "r²SCAN+rVV10": -0.29, "rev-vdW-DF2": -0.23}, {"member": "F_Te–v_Te(across) in MoTe₂", "note": "HSE06's gap is 1.57 eV.", "HSE06": -0.32, "screened hybrid": -0.23, "r²SCAN+rVV10": -0.22, "rev-vdW-DF2": -0.12}, {"member": "F_S–v_S(across) in HfS₂", "note": "HSE06's gap is 2.18 eV. A carrier spreads over the cell, so this is a shallow, band-like level whose depth is mostly set by the cell's size, above all in the screened hybrid. In r²SCAN+rVV10 it moves by +0.08 eV from Γ to the zone's boundary.", "HSE06": 0.82, "screened hybrid": 0.85, "r²SCAN+rVV10": 0.58, "rev-vdW-DF2": 0.38}, {"member": "F_Se–v_Se(across) in PtSe₂", "note": "HSE06's gap is 1.98 eV.", "HSE06": -0.34, "screened hybrid": -0.27, "r²SCAN+rVV10": -0.27, "rev-vdW-DF2": -0.23}, {"member": "F_S–v_S(across) in SnS₂", "note": "HSE06's gap is 2.52 eV. At the charge +1, r²SCAN+rVV10 has another shape or spin than HSE06, and rev-vdW-DF2 starts from that.", "HSE06": 0.21, "screened hybrid": 0.17, "r²SCAN+rVV10": 0.18, "rev-vdW-DF2": 0.06}], "agreement": {"margin": 0.1, "all methods": {"on_each_member's_sign": {"agree": 7, "disagree": 0, "too_close_to_tell": 1}, "on_each_pair's_order": {"agree": 13, "disagree": 0, "too_close_to_tell": 15}}, "screened hybrid against HSE06": {"on_each_member's_sign": {"agree": 8, "disagree": 0}, "on_each_pair's_order": {"agree": 13, "disagree": 0, "too_close_to_tell": 15}, "mean_difference": 0.0375, "mean_absolute_difference_as_percent_of_the_mean_size": 12.9, "mean_absolute_difference_in_changes_between_members_as_percent_of_their_mean_size": 11.4}, "r²SCAN+rVV10 against HSE06": {"on_each_member's_sign": {"agree": 8, "disagree": 0}, "on_each_pair's_order": {"agree": 13, "disagree": 0, "too_close_to_tell": 15}, "mean_difference": 0.0138, "mean_absolute_difference_as_percent_of_the_mean_size": 22.1, "mean_absolute_difference_in_changes_between_members_as_percent_of_their_mean_size": 27.2}, "rev-vdW-DF2 against HSE06": {"on_each_member's_sign": {"agree": 7, "disagree": 0, "too_close_to_tell": 1}, "on_each_pair's_order": {"agree": 13, "disagree": 0, "too_close_to_tell": 15}, "mean_difference": 0.0113, "mean_absolute_difference_as_percent_of_the_mean_size": 43.2, "mean_absolute_difference_in_changes_between_members_as_percent_of_their_mean_size": 54.9}}}, {"quantity": "the (0/-1) level, in eV above the middle of each method's own gap", "methods_and_checks": ["Plane-wave DFT, of single defects or pairs in free-standing monolayers, in cells of 72 to 252 sites at Γ, with no spin–orbit coupling. Each charge's lowest shape and spin was searched for, and charged cells are corrected to a lone defect. HSE06, r²SCAN+rVV10 and rev-vdW-DF2 are relaxed on their own lattices. The screened hybrid, whose exact exchange follows the sheet's screening, is a single point on HSE06's structure. X_Y is X on a site of Y, v a vacancy, ad an adatom and i an interstitial. The levels missed their lab check, by about 15% of the gap against 12 that were measured on substrates, and ordered those no better than chance. HSE06's type of doping was right in 24 of 26 cases. No formation energy was checked against a measurement."], "members": [{"member": "F_S–v_S(across) in MoS₂", "note": "HSE06's gap is 2.22 eV.", "HSE06": 0.74, "screened hybrid": 0.8, "r²SCAN+rVV10": 0.79, "rev-vdW-DF2": 0.84}, {"member": "F_S–v_S(across) in WS₂", "note": "HSE06's gap is 2.36 eV. At the charge 0 the same atoms were 0.2 eV lower as another defect, in HSE06, which isn't counted.", "HSE06": 0.88, "screened hybrid": 0.9, "r²SCAN+rVV10": 0.87, "rev-vdW-DF2": 0.76}, {"member": "F_Se–v_Se(across) in WSe₂", "note": "HSE06's gap is 2.08 eV.", "HSE06": 0.68, "screened hybrid": 0.71, "r²SCAN+rVV10": 0.67, "rev-vdW-DF2": 0.57}, {"member": "F_Se–v_Se(across) in MoSe₂", "note": "HSE06's gap is 1.98 eV.", "HSE06": 0.6, "screened hybrid": 0.67, "r²SCAN+rVV10": 0.69, "rev-vdW-DF2": 0.74}, {"member": "F_Te–v_Te(across) in MoTe₂", "note": "HSE06's gap is 1.57 eV.", "HSE06": 0.5, "screened hybrid": 0.59, "r²SCAN+rVV10": 0.55, "rev-vdW-DF2": 0.41}, {"member": "F_S–v_S(across) in HfS₂", "note": "No such level was found in or near the gap."}, {"member": "F_Se–v_Se(across) in PtSe₂", "note": "HSE06's gap is 1.98 eV.", "HSE06": 0.37, "screened hybrid": 0.45, "r²SCAN+rVV10": 0.52, "rev-vdW-DF2": 0.62}, {"member": "F_S–v_S(across) in SnS₂", "note": "HSE06's gap is 2.52 eV.", "HSE06": 0.79, "screened hybrid": 0.84, "r²SCAN+rVV10": 0.84, "rev-vdW-DF2": 0.67}], "agreement": {"margin": 0.1, "all methods": {"on_each_member's_sign": {"agree": 7, "disagree": 0}, "on_each_pair's_order": {"agree": 8, "disagree": 1, "too_close_to_tell": 12}}, "screened hybrid against HSE06": {"on_each_member's_sign": {"agree": 7, "disagree": 0}, "on_each_pair's_order": {"agree": 15, "disagree": 0, "too_close_to_tell": 6}, "mean_difference": 0.0571, "mean_absolute_difference_as_percent_of_the_mean_size": 8.8, "mean_absolute_difference_in_changes_between_members_as_percent_of_their_mean_size": 14.7}, "r²SCAN+rVV10 against HSE06": {"on_each_member's_sign": {"agree": 7, "disagree": 0}, "on_each_pair's_order": {"agree": 13, "disagree": 0, "too_close_to_tell": 8}, "mean_difference": 0.0529, "mean_absolute_difference_as_percent_of_the_mean_size": 9.0, "mean_absolute_difference_in_changes_between_members_as_percent_of_their_mean_size": 30.2}, "rev-vdW-DF2 against HSE06": {"on_each_member's_sign": {"agree": 7, "disagree": 0}, "on_each_pair's_order": {"agree": 8, "disagree": 1, "too_close_to_tell": 12}, "mean_difference": 0.00714, "mean_absolute_difference_as_percent_of_the_mean_size": 20.4, "mean_absolute_difference_in_changes_between_members_as_percent_of_their_mean_size": 81.8}}}]}